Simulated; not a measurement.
{"formula": "Hf7As4", "space_group": "C2/m", "property": "Bader charges", "method": {"name": "r²SCAN, with Bader's analysis of the density", "program": "our DFT code", "known_error": "In our tests on over 100 crystals, our DFT code's and VASP's mean charges of an element differed by 0.01 e in the median, and by about 0.3 e at most, in perchlorates, where our DFT code's match a calculation with all the electrons."}, "notes": ["Sites are numbered by element in the order of the structure's list, and are given only where an element's atoms differ by 0.05 e or more.", "A Bader charge is not an oxidation state: in a salt it's usually smaller, and in an alloy it also counts how the atoms share the space.", "Our own script averages the atoms' charges, and gives any maximum of the density on a bond between two like atoms of a non-metal or metalloid to those atoms.", "Electrons between the atoms, as in an electride, count as an atom's unless the density has a maximum there.", "The values leave out spin–orbit coupling."], "caution": "The crystal's structure or ground state is in some doubt; see the notes after the results.", "values": {"mean_charges_e": {"Hf": 1.04, "As": -1.83}, "charges_of_unlike_sites_e": {"Hf1": 0.85, "Hf2": 0.84, "Hf3": 1.19, "Hf4": 1.16, "Hf5": 0.75, "Hf6": 1.18, "Hf7": 1.16, "Hf8": 1.01, "As1": -1.77, "As2": -1.89, "As3": -1.79, "As4": -1.84}, "mean_basin_volumes_Å3": {"Hf": 16.8, "As": 23.2}}, "structure": {"cell": {"a": 16.13, "b": 3.593, "c": 14.987, "beta": 104.15}, "sites": [["Hf", "2a", 0, 0, 0], ["Hf", "2d", 0, 0.5, 0.5], ["Hf", "4i", 0.0011, 0, 0.6675], ["Hf", "4i", 0.1797, 0, 0.5433], ["Hf", "4i", 0.1973, 0, 0.3096], ["Hf", "4i", 0.2065, 0, 0.7972], ["Hf", "4i", 0.3366, 0, 0.0311], ["Hf", "4i", 0.4296, 0, 0.8304], ["As", "4i", 0.0631, 0, 0.851], ["As", "4i", 0.1769, 0, 0.1093], ["As", "4i", 0.3717, 0, 0.3382], ["As", "4i", 0.3731, 0, 0.5984]], "relaxed_in": "r²SCAN", "starting_structure": "a calculated one from the Materials Project"}, "ground_state": {"method": "r²SCAN", "program": "our DFT code", "energy_above_hull_meV_per_atom": 5, "magnetic_order": "ferromagnetic", "kind_of_order_is_decided_in_this_method": false}, "notes_on_the_results": {"notes": ["The remaining notes are on the crystal's structure and ground state.", "The magnetic order is undecided, since a rougher run with opposed spins, which are slight within the atomic spheres, ended near or below parallel spins and wasn't followed up. DFT often gives a metal weak moments that the real one lacks, so this one's may not be real."]}, "run_times": {"this_property": ["Our DFT code, r²SCAN single point with Bader charges (22 atoms, 225 k-points, spin-polarised): 4.5 min on 16 vCPUs (AMD EPYC)."]}}